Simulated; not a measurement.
{"formula": "Rb2MnS2", "space_group": "Ibam", "property": "phonon spectrum", "method": {"name": "harmonic phonons by finite displacements in r²SCAN+rVV10", "program": "The DFT code for the forces and phonopy 4.13 for the interpolation, with our own scripts for the force constants and sums", "known_error": "In our tests of r²SCAN on magnetic insulators, mostly with a U, the highest optical frequency at Γ, without any longitudinal shift, was typically 1% from the measured one and at worst 35% (17 crystals), and the entropy, which lacks the spins' part, up to 22% too low (4)."}, "notes": ["The force constants are from frozen waves at 5 distinct wavevectors, on a superlattice that is at least 12 Å across.", "The LO–TO splitting is from Born charges and ε∞ found by perturbation theory with PBEsol+U, on the crystal as relaxed in PBEsol+U, with a U of 3.9 eV on Mn, so the longitudinal modes and the highest frequency are less sure than the rest.", "The optical frequencies at Γ are without the shift of the longitudinal modes.", "The sums over the modes are given whether or not the crystal survives to each temperature, and leave out anharmonicity, thermal expansion and the spins' part.", "An instability between the calculated wavevectors could be missed, as could a weak one to a uniform strain.", "The Debye temperature is that of a Debye spectrum with the same mean frequency, and can lie far from the usual one, which rests on the sound waves.", "The dispersion's lines are in the reciprocal axes of the conventional cell, and run from Γ up to the wave that doubles the primitive cell. A point with * is interpolated, which is least sure for the lowest branches, and can make a real mode imaginary. At ζ = 0 the longitudinal modes have their shift for that direction.", "Wavevectors q are in the reciprocal axes of the conventional cell. After ≡ comes the shortest equivalent one.", "The remaining notes are on the crystal's structure and ground state.", "Without a U, the gap in r²SCAN+rVV10 of a compound with moments on an open d shell can be several times too narrow.", "r²SCAN+rVV10 can choose the wrong magnetic order, or give one to a crystal that really has none."], "structure": {"cell": {"a": 7.072, "b": 13.127, "c": 6.184}, "sites": [["Rb", "8j", 0.1561, 0.3516, 0], ["Mn", "4a", 0, 0, 0.25], ["S", "8j", 0.1856, 0.0997, 0]], "relaxed_in": "r²SCAN+rVV10", "starting_structure": "a measured one from the Crystallography Open Database"}, "values": {"has_imaginary_modes": false, "highest_frequency_cm-1": 318, "optical_frequencies_at_gamma_cm-1": [63, 68, 71, 75, 75, 77, 85, 89, 91, 100, 105, 109, 122, 123, 130, 142, 151, 162, 171, 246, 247, 252, 255, 284, 286, 294, 306], "highest_longitudinal_frequency_at_gamma_cm-1": 318, "frequencies_at_zone_boundary_cm-1": {"q = (0, 0, 1) ≡ (0, 1, 0)": [18, 20, 27, 59, 61, 61, 73, 78, 79, 84, 94, 100, 104, 114, 115, 115, 121, 130, 143, 154, 161, 168, 245, 246, 253, 255, 290, 296, 305, 314], "q = (1/2, 1/2, 0)": [40, 42, 43, 53, 57, 63, 67, 72, 77, 82, 88, 89, 109, 113, 114, 119, 121, 131, 152, 154, 163, 172, 246, 247, 252, 255, 284, 297, 306, 313], "q = (1/2, 0, 1/2)": [53, 53, 54, 54, 65, 65, 70, 70, 78, 78, 89, 89, 105, 105, 123, 123, 133, 133, 135, 135, 168, 168, 252, 252, 272, 272, 288, 288, 293, 293], "q = (0, 1/2, 1/2)": [54, 54, 57, 57, 64, 64, 73, 73, 79, 79, 90, 90, 111, 111, 118, 118, 130, 130, 136, 136, 162, 162, 250, 250, 274, 274, 285, 285, 299, 299]}, "dispersion_cm-1": {"(ζ, 0, 0)": {"ζ = 0": [0, 0, 0, 63, 68, 71, 75, 75, 77, 85, 89, 91, 100, 105, 122, 123, 130, 137, 142, 151, 164, 171, 246, 247, 252, 255, 286, 294, 306, 315], "ζ = 1/2*": [34, 41, 44, 55, 59, 65, 67, 67, 76, 87, 88, 90, 107, 109, 117, 121, 122, 131, 153, 153, 163, 171, 246, 247, 253, 255, 287, 297, 304, 313], "ζ = 1": [18, 20, 27, 59, 61, 61, 73, 78, 79, 84, 94, 100, 104, 114, 115, 115, 121, 130, 143, 154, 161, 168, 245, 246, 253, 255, 290, 296, 305, 314]}, "(0, ζ, 0)": {"ζ = 0": [0, 0, 0, 63, 68, 71, 75, 77, 77, 85, 89, 91, 100, 105, 109, 122, 130, 133, 151, 154, 162, 171, 246, 247, 252, 255, 284, 294, 306, 318], "ζ = 1/2*": [12, 16, 45, 47, 64, 66, 67, 78, 81, 83, 92, 94, 102, 105, 116, 121, 127, 130, 146, 158, 159, 169, 246, 247, 253, 255, 287, 295, 305, 316], "ζ = 1": [18, 20, 27, 59, 61, 61, 73, 78, 79, 84, 94, 100, 104, 114, 115, 115, 121, 130, 143, 154, 161, 168, 245, 246, 253, 255, 290, 296, 305, 314]}, "(0, 0, ζ)": {"ζ = 0": [0, 0, 0, 63, 68, 71, 75, 75, 77, 85, 89, 91, 105, 109, 111, 122, 123, 130, 142, 151, 162, 171, 246, 247, 252, 284, 286, 294, 306, 313], "ζ = 1/2*": [43, 51, 61, 62, 63, 67, 71, 74, 81, 82, 90, 90, 101, 116, 118, 120, 129, 130, 135, 137, 158, 165, 250, 250, 274, 276, 282, 290, 292, 303], "ζ = 1": [18, 20, 27, 59, 61, 61, 73, 78, 79, 84, 94, 100, 104, 114, 115, 115, 121, 130, 143, 154, 161, 168, 245, 246, 253, 255, 290, 296, 305, 314]}}, "density_of_states": {"bin_width_cm-1": 20, "percent_of_modes": [0, 3, 11, 15, 11, 12, 9, 6, 6, 0, 0, 0, 9, 4, 9, 4]}, "mean_frequency_cm-1": 144, "mean_frequency_by_element_cm-1": {"Rb": 77, "Mn": 172, "S": 198}, "debye_temperature_of_the_mean_frequency_K": 277, "widest_gap_cm-1": 73, "branch_groups": [{"branches": 22, "range_cm-1": [0, 172], "kinetic_energy_percent": {"Rb": 54, "S": 28, "Mn": 18}}, {"branches": 8, "range_cm-1": [245, 318], "kinetic_energy_percent": {"S": 74, "Mn": 25}}], "zero_point_energy_meV_per_atom": 26.9, "vibrational_free_energy_meV_per_atom": {"50 K": 26, "100 K": 20, "200 K": -5, "298 K": -40, "600 K": -193, "1000 K": -455}, "vibrational_entropy_J_per_K_mol_atoms": {"50 K": 6.5, "100 K": 16.2, "200 K": 30.1, "298 K": 39.3, "600 K": 56.3, "1000 K": 68.9}, "isochoric_heat_capacity_J_per_K_mol_atoms": {"50 K": 10.4, "100 K": 17.5, "200 K": 22.3, "298 K": 23.7, "600 K": 24.6, "1000 K": 24.8}, "isochoric_specific_heat_at_298_K_J_per_g_K": 0.408, "mean_on_site_force_constant_N_per_m": {"Rb": 34, "Mn": 117, "S": 87}, "rms_displacement_along_one_axis_at_298_K_Å": {"Rb": 0.152, "Mn": 0.124, "S": 0.139}, "rms_displacement_along_one_axis_at_0_K_Å": {"Rb": 0.054, "Mn": 0.05, "S": 0.06}, "rms_displacement_by_axis_at_298_K_Å": {"Rb": {"a": 0.157, "b": 0.155, "c": 0.143}, "Mn": {"a": 0.126, "b": 0.13, "c": 0.115}, "S": {"a": 0.151, "b": 0.141, "c": 0.122}}}, "ground_state": {"method": "r²SCAN+rVV10", "program": "dft", "energy_above_hull_meV_per_atom": 0, "magnetic_order": "antiferromagnetic"}, "notes_on_the_results": {"notes": ["The zone's boundary is listed only where a wave doubles the cell. The softest mode there has 55% of its kinetic energy on Rb, 24% on S and 21% on Mn, and moves the atoms mostly along c.", "The forces are those of its calculated antiferromagnetic order at 0 K."]}, "run_times": {"this_property": ["r²SCAN+rVV10 single point, 42 runs (spin-polarised): from 12 s (10 atoms, 64 k-points) to 38 s (20 atoms, 32 k-points) on 16 vCPUs (AMD EPYC), summing to 16 min.", "PBEsol+U single point, 2 runs (10 atoms, spin-polarised): 10 s (32 k-points) and 20 s (128 k-points) on 4 vCPUs (AMD EPYC).", "PBEsol+U relaxation (10 atoms, 32 k-points, spin-polarised, 5 steps): 19 s on 4 vCPUs (AMD EPYC).", "PBEsol+U single point with band energies (10 atoms, 128 k-points, bands at 61 k-points, spin-polarised): 16 s on 16 vCPUs (AMD EPYC).", "PBEsol+U single point with band energies (10 atoms, 128 k-points, bands at 11 k-points, spin-polarised): 23 s on 4 vCPUs (AMD EPYC).", "PBEsol+U DFPT permittivity and Born charges with their ground state (10 atoms, 48 k-points, further k-points of its own for the field's response, spin-polarised): 28 s on 16 vCPUs (AMD EPYC).", "phonopy, phonon spectrum and thermal properties from given force constants (10 atoms): 4 s on 4 vCPUs (AMD EPYC).", "phonopy, phonon density of states from given force constants (10 atoms): 3 s on 4 vCPUs (AMD EPYC).", "phonopy, phonon dispersion from given force constants (10 atoms): 2 s on 4 vCPUs (AMD EPYC).", "Together these used 4.6 vCPU-hours."]}}